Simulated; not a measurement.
{"formula": "TiAl3", "space_group": "I4/mmm", "property": "dilute substitutional solute", "of": {"solute": "Ge"}, "method": {"name": "r²SCAN supercell, relaxed in a fixed cell and corrected for its strain", "program": "dft", "known_error": "In pure non-magnetic metals, plain r²SCAN missed 22 measured heats of solution by 0.13 eV on average and up to 0.5, 32 changes of volume by 0.6 Å³ and up to 3.8, with transition metals' the worst, and 18 bindings with a vacancy by 0.07 eV and up to 0.2, and all three heats at saturation were 0.3 to 0.7 eV too high; no compound was checked."}, "notes": ["One atom of Ge took the place of one of Al or Ti in a supercell of 64 atoms that repeats every 10.8 Å, and the atoms were relaxed in the fixed cell. Each of three unlike sites was calculated.", "No site between the atoms was calculated. Each relaxation kept its starting symmetry, so a lower form with less would have been missed. Zero-point motion and the entropy of vibrations are left out.", "Only the kinds of vacancy beside the solute were calculated, and the host's commonest may be another.", "An element's sites are numbered in the order in which the structure lists them."], "caution": "The crystal's structure or ground state is in some doubt; see the notes after the results.", "structure": {"cell": {"a": 3.824, "c": 8.562}, "sites": [["Ti", "2a", 0, 0, 0], ["Al", "2b", 0, 0, 0.5], ["Al", "4d", 0, 0.5, 0.25]], "relaxed_in": "r²SCAN", "starting_structure": "a calculated one from the Materials Project"}, "values": {"replaces": "Al", "site": ["Al", "2b", 0, 0, 0.5], "heat_of_solution_from_its_element_eV": -0.35, "chemical_potential_of_the_replaced_atom_for_that_heat_from_its_element_eV": -0.31, "heat_of_solution_at_saturation_eV": -0.17, "change_of_volume_Å3_per_solute_atom": -0.8, "strongest_binding_with_a_neighbouring_vacancy_that_is_not_rare_at_that_chemical_potential_eV": -0.14, "that_vacancy_is_of": "Ti"}, "ground_state": {"method": "r²SCAN", "program": "dft", "energy_above_hull_meV_per_atom": 9, "magnetic_order": "none"}, "notes_on_the_results": {"notes": ["Its heat of solution on Al1 is −0.35 eV, counted from Ge (space group Fd-3m), so dissolving it gives off heat. That is for the growth of the host that favours the solute most, with a chemical potential, counted from the element at 0 K, of −0.31 eV for Al, in equilibrium with solid TiAl₂ from the Materials Project. It would be −0.27 eV on Al2 and 1.35 eV on Ti, in the growth that favours each. So those differences aren't site preferences. In a growth in which the host is poorest in Al, the Ge prefers the site of Al1 to that of Ti by 2.65 eV. In a growth in which the host is poorest in Ti, the Ge prefers the site of Al1 to that of Ti by 1.40 eV. At saturation the heat on Al1 is −0.17 eV, with chemical potentials, counted from the elements at 0 K, of 0.00 eV for Ge and −0.12 eV for Al, in equilibrium with elemental Ge and solid Ti₂AlGe₃ from the Materials Project. With little or no cost even then, it may dissolve far beyond the dilute limit, or form a compound that isn't listed.", "Relaxing moves the nearest atoms: 4 Ti by 0.06 Å inwards on average; 8 Al by 0.03 Å outwards on average. By the cell's stress and the host's bulk modulus, each atom of Ge would shrink the crystal by 0.8 Å³, or 5% of a mean atom's volume. No moment was put on the solute.", "Its binding energy with a vacancy of Ti at 2.70 Å is −0.14 eV, so they repel. There the Ge, which is on Al1, moves 0.10 Å towards the empty site. With other neighbours it is 0.21 eV for Al2 at 2.87 Å. Each is counted from the solute and the vacancy in cells of their own, with every cell corrected for its strain. A lone vacancy takes 1.84 eV on Ti and 2.51 eV on Al2, in the growth for which the heat of solution is given. A kind that takes over 0.3 eV more than the cheapest is rare, and its binding doesn't count.", "The remaining notes are on the crystal's structure and ground state.", "The crystal lies 9 meV per atom above another structure of this formula, in space group I4/mmm too but with its atoms arranged differently."]}, "run_times": {"this_property": ["Choice of a supercell: 3 s on 16 vCPUs (AMD EPYC).", "r²SCAN single point, 7 runs: from 6 s (4 atoms, 2,304 k-points) to 3.2 min (63 atoms, 144 k-points) on 4 vCPUs, summing to 8.2 min.", "r²SCAN single point, 10 runs: from 22 s (64 atoms, 16 k-points, spin-polarised) to 2.1 min (63 atoms, 144 k-points) on 16 vCPUs, summing to 8.2 min.", "r²SCAN relaxation in a fixed cell, 12 runs (16 k-points): from 13 s (64 atoms, 4 steps) to 42 s (63 atoms, 5 steps) on 16 vCPUs (AMD EPYC), summing to 4.3 min.", "r²SCAN relaxation in a fixed cell, 2 runs (64 atoms, 16 k-points, 4 steps): 59 to 66 s each on 4 vCPUs (Intel Xeon).", "Together these used 4.0 vCPU-hours.", "Its runs, timed or not, include those on the perfect crystal, but not any shared ones behind its elements' energies and its competing phases."]}}